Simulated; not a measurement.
{"material": "amorphous As₁₇Se₅₃Te₃₀", "family": "selector and phase-change alloys", "design": {"base": "Se", "second": "Te", "second_percent": 30, "third": "As", "third_percent": 17, "fourth": null, "fourth_percent": 0}, "nominal_atomic_percent": {"As": 17.0, "Se": 53.0, "Te": 30.0}, "method": "One cell of this glass. A learned potential (a NEP) made a melt of about 100 atoms at 1400 K. The DFT code then cooled it on r²SCAN+rVV10's own forces, from 1200 to 300 K at 14 K/ps under 0.3 GPa, at Γ, with large-core PAW datasets, a cutoff of 300 eV, a smearing of 0.15 eV, steps of 10 fs and a loose convergence of the electrons. It then relaxed the atoms and the volume at 0 K, with its usual datasets. One cell's values scatter about the glass's. The load was chosen to bring six trial glasses near their measured densities when a learned potential cooled them. So fast a quench leaves more disorder than a real glass has, and the composition may really crystallise or unmix. The DFT code calculated the cells in r²SCAN+rVV10 at Γ, without spin. A cell counts as relaxed if no force is over 0.15 eV/Å. A learned potential proposes how the ions follow a strain or a field, and directions in which it slides are pinned. That can leave one cell's modulus a fifth too high. The moduli are Voigt's averages, an upper bound. Neighbours are counted within 0.4 Å of the sum of their covalent radii but not across four-membered rings, and their means are over the atoms. The mean bond length averages each kind of bond's median. The formation energy is from the elements' crystals, in the same build and at the same cutoff but on their own k-meshes, with no correction. The electrons' responses are plain r²SCAN's. ε∞ and the Born charges are by perturbation theory, on a shifted 2×2×2 mesh. The spectrum is the DFT code's, of independent electrons on a 2×2×2 mesh, with the empty bands raised by HSE06's shift. Tauc's line is fitted where α is 100,000 to 400,000 per cm. The index is at 1550 nm, from that spectrum alone. The index leaves out the defects' absorption, below the Tauc gap or under 0.25 eV in r²SCAN. From that cut up to the foot of the range of Tauc's fit, or to 0.2 eV above the cut if that is higher, ε₂ is capped by a curve of Tauc's form, (1 − cut/E)², which is scaled to meet the spectrum there, so that ε₂ falls to zero with no step. That shape is a choice. The cut, and the share of ε₂ that the cap keeps, are the whole glass's. A nearly gapless cell's index can be a fifth from the others'. In plain r²SCAN this cell's gap is 1.04 eV at Γ, but 0.94 eV on the spectrum's mesh, so a gap at Γ overstates its band gap.", "check_against_measurements": "None of these values has been checked against measurements.", "atoms_in_the_cell": {"As": 16, "Se": 51, "Te": 29}, "density_g_per_cm3": 4.723, "youngs_modulus_gpa": null, "mean_coordination": 2.188, "mean_bond_length_angstrom": 2.505, "formation_energy_ev_per_atom": 0.044, "static_dielectric_constant": 11.913, "refractive_index": 3.022, "tauc_gap_ev": 1.303, "bulk_modulus_gpa": null, "shear_modulus_gpa": null, "electronic_dielectric_constant": 9.083, "hse06_gap_between_levels_at_gamma_ev": 1.48, "failures": [], "structure_relaxed_by_dft": {"cubic_cell_side_angstrom": 14.641, "positions_angstrom": {"As": [[2.122, 9.201, 12.671], [8.218, 4.309, 7.773], [12.267, 10.839, 2.55], [14.149, 5.697, 3.855], [1.659, 5.968, 11.607], [9.196, 12.472, 1.689], [8.786, 3.884, 4.369], [2.375, 12.172, 11.081], [13.118, 1.041, 11.074], [3.698, 2.133, 3.217], [3.745, 14.26, 11.174], [4.656, 9.866, 2.162], [11.846, 7.146, 13.345], [8.553, 10.022, 12.373], [10.558, 5.334, 3.277], [7.934, 6.449, 12.545]], "Se": [[11.194, 1.396, 12.483], [3.4, 7.501, 11.412], [0.752, 9.247, 9.82], [12.159, 5.084, 5.087], [3.293, 7.217, 5.328], [0.62, 12.318, 0.353], [7.255, 9.012, 8.726], [2.138, 3.44, 1.955], [8.053, 2.586, 10.733], [12.172, 11.987, 10.411], [5.844, 7.232, 8.031], [12.523, 0.009, 8.918], [9.958, 9.127, 10.577], [1.885, 7.999, 3.576], [6.352, 12.583, 6.601], [3.692, 5.242, 1.545], [6.064, 11.221, 0.743], [2.276, 0.189, 3.355], [11.255, 8.673, 2.457], [2.205, 0.695, 9.67], [5.236, 1.299, 1.513], [2.511, 8.078, 0.116], [6.699, 5.43, 9.294], [7.025, 12.69, 4.367], [14.419, 7.252, 10.563], [4.41, 13.958, 6.823], [1.126, 4.65, 5.296], [6.275, 9.43, 3.94], [2.668, 0.664, 13.086], [8.2, 0.134, 4.355], [8.19, 10.316, 1.115], [0.773, 9.108, 7.458], [12.055, 7.625, 8.26], [6.689, 8.527, 12.323], [3.693, 11.214, 9.287], [14.4, 8.051, 4.519], [10.959, 3.349, 1.905], [6.525, 1.577, 4.989], [7.409, 4.143, 2.395], [3.636, 11.87, 3.039], [0.995, 6.42, 14.017], [9.448, 1.289, 7.498], [11.284, 11.971, 0.625], [12.684, 4.789, 13.195], [11.064, 11.684, 4.456], [6.351, 5.533, 14.121], [7.593, 5.47, 5.776], [11.922, 9.896, 11.582], [8.186, 14.035, 0.18], [13.102, 12.352, 5.579], [3.693, 11.001, 12.747]], "Te": [[13.141, 7.891, 0.882], [14.606, 3.528, 9.107], [13.213, 3.837, 0.869], [4.894, 4.242, 12.507], [10.518, 7.85, 6.284], [8.861, 13.731, 12.348], [11.868, 3.468, 8.709], [1.136, 11.501, 2.684], [13.42, 1.856, 4.15], [14.445, 0.175, 0.418], [7.113, 11.924, 11.258], [13.496, 11.009, 7.655], [13.177, 13.425, 12.47], [9.915, 3.614, 12.183], [6.325, 1.905, 12.478], [4.169, 3.269, 6.948], [4.529, 9.423, 5.772], [5.301, 5.376, 3.462], [3.862, 14.13, 0.379], [10.104, 13.872, 8.933], [6.814, 1.947, 7.594], [2.579, 12.252, 7.261], [12.61, 14.461, 2.461], [3.359, 3.001, 9.51], [8.724, 9.86, 6.808], [9.537, 7.05, 14.54], [0.934, 0.695, 5.445], [0.598, 5.712, 7.58], [11.002, 5.852, 9.842]]}}, "notes_on_the_results": {"why_null": "Values of youngs_modulus_gpa, bulk_modulus_gpa and shear_modulus_gpa that aren't known to be sound are left out."}, "run_times": ["melt and quench on a learned NEP in LAMMPS, and an anneal on PET-MAD-S 1.6, of which only 4 hot melts are used here, 6 runs (96 to 104 atoms): 769 to 1,441 s each on 4 vCPUs (AMD EPYC, Intel Xeon).", "r²SCAN+rVV10 dynamics in the DFT code, for one of a quench's four stages, 16 runs (96 to 104 atoms): 177 to 276 s each on one H100.", "r²SCAN+rVV10 relaxation, 4 runs (96 to 104 atoms): 372 to 896 s each on 8 vCPUs (Intel Xeon).", "r²SCAN optical spectrum and HSE06 levels in the DFT code, 4 runs (96 to 104 atoms): 204 to 365 s each on 16 vCPUs (AMD EPYC, Intel Xeon).", "r²SCAN+rVV10 elastic constants in the DFT code, with the ions' moves proposed by the learned potential PET-MAD-S 1.6, 4 runs (96 to 104 atoms): 241 to 361 s each on 16 vCPUs (AMD EPYC, Intel Xeon).", "r²SCAN response to a field in the DFT code, 4 runs (96 to 104 atoms): 19 to 24 s each on one H100.", "r²SCAN+rVV10 force constants in the DFT code, along moves proposed by the learned potential PET-MAD-S 1.6, 4 runs (96 to 104 atoms): 111 to 278 s each on 16 vCPUs (AMD EPYC, Intel Xeon)."]}